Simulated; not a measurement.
{"formula": "TiNiRhIn", "space_group": "I-4m2", "property": "relaxed structure and formation energy", "method": {"name": "r²SCAN", "program": "dft", "known_error": "On alloys and other crystals with few anions or none in our tests, it missed measured formation enthalpies by 0.05 eV per atom and volumes by 1.5% on average. Its competing phases and elements may have used any of our builds. Put on one zero, their energies agreed within 0.13 meV per atom in nine of ten, but about one magnetic run in fifty ended in another state."}, "notes": ["A learned potential took the relaxation's first steps, and DFT finished it. No distortion of lower symmetry was looked for, except any that an order of spins or orbitals brings, so the crystal may be unstable against one.", "The hull is built from a list of measured and predicted phases of these elements, in the same method. Most of those were relaxed by a learned potential and then loosely by DFT, which in a few left the potential's cell as it was.", "In our tests the cohesive energies of 22 transition metals missed by 0.4 eV per atom on average, and a compound carries its elements' errors in proportion.", "The states at the Fermi level are averaged over about 0.1 eV.", "Our list of phases has no other structure of this formula, so none was compared."], "structure": {"cell": {"a": 4.066, "c": 7.156}, "sites": [["Ti", "2a", 0, 0, 0], ["Ni", "2c", 0, 0.5, 0.25], ["Rh", "2d", 0, 0.5, 0.75], ["In", "2b", 0, 0, 0.5]], "relaxed_in": "r²SCAN", "before_relaxation": {"source": "a calculated one from the Alexandria database", "space_group": "I-4m2", "cell": {"a": 4.097, "c": 7.255}, "sites": [["Ti", "2a", 0, 0, 0], ["Ni", "2c", 0, 0.5, 0.25], ["Rh", "2d", 0, 0.5, 0.75], ["In", "2b", 0, 0, 0.5]]}}, "values": {"formation_energy_eV_per_atom": -0.522, "energy_above_hull_meV_per_atom": 70, "cohesive_energy_eV_per_atom": 4.82, "band_gap_eV": 0.0, "states_at_fermi_level_per_eV_per_atom": 0.33, "unenhanced_sommerfeld_coefficient_mJ_per_K2_per_mol_of_atoms": 0.79, "density_g_per_cm3": 9.1, "volume_Å3_per_atom": 14.79, "magnetic_order": "none", "dimensions_of_bonding": 3, "is_polar": false, "nearest_neighbours_Å": {"Ni–In": 2.71, "Ti–Ni": 2.71, "Ti–Rh": 2.71}, "neighbours": {"Ti": "4 Ni at 2.71 Å, 4 Rh at 2.71 Å and 4 In at 2.88 Å [cuboctahedron]", "Ni": "4 Ti at 2.71 Å, 4 In at 2.71 Å and 4 Rh at 2.88 Å [cuboctahedron]", "Rh": "4 Ti at 2.71 Å, 4 In at 2.71 Å and 4 Ni at 2.88 Å [cuboctahedron]", "In": "4 Ni at 2.71 Å, 4 Rh at 2.71 Å and 4 Ti at 2.88 Å [cuboctahedron]"}, "lowest_mixture_of_other_formulas": [{"formula": "Ti2Rh3In2", "space_group": "R-3m", "share_of_atoms": 0.515, "formation_energy_eV_per_atom": -0.731, "structure_is_from": "Alexandria"}, {"formula": "TiNi3", "space_group": "P6_3/mmc", "share_of_atoms": 0.294, "formation_energy_eV_per_atom": -0.465, "structure_is_from": "the Materials Project"}, {"formula": "RhIn3", "space_group": "P4_2/mnm", "share_of_atoms": 0.118, "formation_energy_eV_per_atom": -0.392, "structure_is_from": "the Materials Project"}, {"formula": "Ti2Ni2In", "space_group": "P4_2/mnm", "share_of_atoms": 0.073, "formation_energy_eV_per_atom": -0.444, "structure_is_from": "the Materials Project"}], "energy_above_that_mixture_meV_per_atom": 70}, "notes_on_the_results": {"notes": ["The formation energy is relative to ω-Ti (lower in r²SCAN than its usual form), ferromagnetic fcc Ni, fcc Rh and tetragonal In.", "No lower state came from starting with parallel or opposed spins."]}, "run_times": {"relaxation_and_ground_state": ["The learned potential PET-OMat, first guess at the structure, which DFT may not use (4 atoms): 11 s on 4 vCPUs (AMD EPYC).", "r²SCAN single point, 8 runs: from 8 s (4 atoms, 576 k-points, light settings) to 33 s (8 atoms, 288 k-points, spin-polarised, light settings) on 4 vCPUs (AMD EPYC), summing to 2.2 min.", "r²SCAN relaxation (4 atoms, 9×9×9 k-mesh, 4 steps): 15 s on 4 vCPUs (AMD EPYC).", "r²SCAN relaxation (4 atoms, 3,456 k-points, 5 steps): 12 s on 16 vCPUs (AMD EPYC).", "r²SCAN single point with band energies (4 atoms, 800 k-points, bands at 301 k-points): 19 s on 4 vCPUs (AMD EPYC).", "Together these used 15 vCPU-minutes."]}}